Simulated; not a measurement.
{"material": "amorphous SiO₂/largely crystalline HfO₂ with an oxide layer of 50% Hg and 50% Lu", "family": "dipole layers between amorphous silica and largely crystalline hafnia", "design": {"dopant": "Lu", "codopant": "Hg", "share": 50}, "added_cations_1e14_per_cm2": {"Hg": 3.63, "Lu": 3.63}, "method": "Learned potentials made this structure. NEP89 quenched the two films, and PET-MAD relaxed them, and then, with every mass set to 25 u, melted the middle of the stack at 5000 K, held it at 3200 K for 4.5 ps, cooled it to 1400 K in 9 ps and then to 100 K, and relaxed it. r²SCAN at 500 eV (PAW, Γ point, dipole correction) then relaxed it for up to 12 steps, towards 0.12 eV/Å. Atoms tagged 0 stayed where the potentials put them, and those tagged 2 moved as one body. The undoped stacks' and crystalline oxides' values were calculated beforehand in the DFT code, with the same PAW files. A threshold shift is the vacuum step of a blank, which is the same stack with a layer of HfO₂, less this stack's.", "check_against_measurements": "This method missed its check: for six elements, differences between mean shifts were 0.32 V off, where 0.25 was allowed and predicting no change gives 0.44. That supports a large change's direction, and not its size. The other quantities are unchecked. No measured shift was compared for Hg. No measured shift was compared for Lu.", "limits": "There is no silicon channel, gate metal or fixed charge, and the layer was put at the interface by hand. The potentials have no explicit long-range electrostatics. PET-MAD's energies favour large dipoles more than r²SCAN's do, so it probably exaggerates differences between layers. The slab's free faces can set its gap. The melt's height is fixed by an assumed volume for each oxide, which the added thickness mostly repeats.", "note": "This is one small glass. Its step scatters from glass to glass by 0.6 to 1.2 V, depending on the layer, so only the mean of many is a prediction. A state's shares are as the DFT code divides it among the atoms, and another division would give other shares.", "zero_of_the_shifts": "The blank only adds HfO₂ to HfO₂, which should shift nothing, yet its vacuum step lies 0.26 ± 0.05 V from that of the stack with no layer, for an unknown cause. So the zero of these shifts is unsure by about that much, and those from the blank were mostly more negative than the measured ones.", "r2SCAN": {"vacuum_step_hafnia_less_silica_eV": -2.124, "slab_gap_eV": 2.688, "highest_filled_state_shares": {"Si": 0.02, "O": 0.9, "Hf": 0.0, "Lu": 0.02, "Hg": 0.05}, "lowest_empty_state_shares": {"Si": 0.02, "O": 0.46, "Hf": 0.01, "Lu": 0.02, "Hg": 0.48}, "threshold_shift_V": 0.519, "largest_force_left_eV_per_angstrom": 1.075, "dopants": {"Hg": {"effective_coordination_number": 2.06, "oxygen_bond_angstrom": 2.031, "share_of_its_oxygens_on_Si": 0.88, "share_of_its_oxygens_on_Hf": 0.0}, "Lu": {"effective_coordination_number": 5.41, "oxygen_bond_angstrom": 2.188, "share_of_its_oxygens_on_Si": 0.5, "share_of_its_oxygens_on_Hf": 0.56}}, "Si_O_Si_bridges": 40, "oxygens_on_one_Si": 16, "O_O_bonds": 0}, "structure_from_the_learned_potentials": {"cell_angstrom": [10.5, 10.5, 29.0], "elements": "Si Si O O Si O O Si O Si Si Si O O O O Si Si O O O O Si O O O O O Si O Si O O O O O Si O Si O Si O O O O O O O O O Si O Si Si Si Si O Si O O O O O Si Si O O O O O O Si O Hf O Hf O O O O O O O O O Hf O Hf Hf O O O O O O Hf Hf O Hf Hf O O O O O O Hf Hf O Hf Hf Hf O O Hf O Hf O O Hf O Hf O O Hf Hf O Hf O O O O O O Hf O O O O Hf O Hf O O O O Lu Lu Hg O O Lu Hg O Hg O O Lu O O O Hg", "tags": "011000010001101000101101010110100101011010111000000101110001111011010101222121111121211212211212111121122221112122212222222212112221112211221111111111111111111111", "positions_angstrom": [[4.136, 7.156, 6.334], [5.603, 6.741, 14.908], [5.644, 2.954, 13.002], [8.192, 3.64, 8.652], [0.783, 10.255, 5.986], [3.46, 0.611, 9.018], [5.888, 6.121, 8.552], [2.794, 6.456, 10.801], [10.328, 5.417, 7.931], [1.398, 2.364, 6.479], [1.23, 7.497, 5.905], [1.602, 7.194, 13.722], [8.904, 7.329, 14.942], [1.045, 3.868, 6.055], [2.753, 2.687, 10.245], [9.166, 0.664, 8.851], [3.33, 0.616, 7.41], [4.938, 7.411, 8.949], [2.354, 6.984, 12.27], [4.761, 0.127, 6.871], [1.244, 5.733, 14.339], [6.768, 5.641, 14.487], [5.347, 4.935, 7.53], [5.315, 7.935, 13.86], [4.253, 4.158, 8.44], [2.5, 7.792, 14.981], [7.31, 9.97, 7.087], [9.594, 7.566, 9.485], [9.282, 8.149, 13.624], [4.71, 5.647, 6.215], [8.772, 3.813, 10.149], [0.608, 2.029, 7.86], [0.932, 1.259, 5.35], [1.044, 0.697, 10.089], [3.703, 7.352, 7.893], [3.545, 4.997, 10.854], [5.804, 9.42, 7.155], [5.349, 2.834, 10.461], [2.614, 2.326, 16.34], [8.168, 1.87, 6.705], [10.458, 1.552, 9.276], [9.794, 10.191, 6.582], [8.456, 9.562, 13.372], [3.028, 0.336, 11.688], [9.206, 5.316, 10.519], [0.265, 6.257, 5.462], [1.03, 7.616, 7.534], [5.348, 8.243, 6.087], [2.071, 10.156, 7.004], [5.714, 8.797, 8.659], [7.937, 3.423, 7.079], [10.044, 2.812, 10.205], [8.584, 0.428, 7.329], [2.616, 1.061, 10.334], [4.012, 3.678, 10.003], [8.735, 6.868, 10.708], [6.418, 3.913, 6.902], [10.377, 4.962, 6.368], [2.784, 7.264, 5.477], [4.1, 7.401, 10.353], [9.079, 7.273, 12.228], [7.702, 3.459, 11.29], [7.082, 1.035, 11.969], [0.256, 6.779, 8.699], [6.427, 2.543, 11.689], [4.354, 5.682, 14.898], [2.973, 2.084, 6.781], [7.179, 7.21, 10.472], [0.846, 8.879, 5.135], [1.497, 6.476, 9.798], [8.918, 4.305, 6.124], [7.524, 0.436, 13.499], [3.504, 0.37, 23.801], [10.124, 7.367, 22.338], [5.99, 2.118, 22.038], [8.422, 5.648, 19.755], [5.988, 5.617, 22.045], [9.887, 9.047, 18.298], [7.349, 3.753, 19.675], [9.852, 4.03, 20.103], [7.33, 7.396, 20.011], [2.133, 0.396, 19.927], [0.739, 9.116, 22.045], [9.442, 4.006, 16.568], [0.737, 5.618, 22.051], [0.334, 4.12, 18.111], [0.423, 8.322, 13.556], [2.211, 2.118, 23.43], [6.03, 0.315, 18.631], [8.753, 3.866, 23.806], [8.714, 2.123, 21.842], [1.896, 9.022, 18.119], [9.871, 0.334, 20.15], [3.467, 2.125, 21.846], [7.324, 0.37, 20.162], [10.124, 3.868, 22.335], [3.331, 2.077, 19.645], [10.195, 2.174, 18.401], [0.636, 7.461, 18.647], [8.602, 2.053, 19.694], [5.989, 9.117, 22.042], [4.651, 9.221, 18.248], [9.712, 5.947, 18.162], [3.465, 9.116, 21.849], [3.502, 3.867, 23.804], [8.711, 5.617, 21.849], [2.21, 5.616, 23.434], [3.248, 9.138, 19.707], [7.654, 1.481, 17.93], [8.487, 9.12, 19.757], [2.21, 9.116, 23.433], [0.67, 0.247, 18.312], [8.753, 0.37, 23.796], [8.751, 7.368, 23.808], [7.459, 9.116, 23.43], [2.095, 7.318, 20.028], [10.127, 0.368, 22.329], [6.312, 3.866, 23.855], [3.462, 5.617, 21.848], [7.461, 2.118, 23.426], [3.502, 7.367, 23.803], [4.877, 0.368, 22.331], [6.314, 0.37, 23.856], [1.062, 3.866, 23.862], [3.206, 5.543, 19.672], [7.459, 5.616, 23.433], [4.502, 5.586, 18.126], [5.864, 3.984, 18.289], [1.064, 0.369, 23.856], [1.061, 7.37, 23.865], [6.311, 7.368, 23.858], [7.111, 5.765, 18.164], [4.992, 2.106, 18.376], [4.642, 0.345, 20.221], [4.873, 3.867, 22.33], [8.713, 9.114, 21.847], [4.555, 3.926, 20.197], [4.613, 7.35, 20.123], [0.739, 2.119, 22.042], [4.874, 7.365, 22.332], [6.717, 3.772, 16.518], [5.893, 7.486, 18.423], [9.866, 7.36, 20.263], [2.112, 3.767, 19.402], [6.092, 0.117, 14.226], [3.846, 3.39, 16.127], [2.599, 5.348, 15.957], [8.161, 5.717, 16.183], [4.541, 0.233, 12.976], [8.291, 1.549, 14.366], [1.437, 3.479, 16.433], [9.031, 1.908, 16.292], [9.891, 4.165, 13.672], [2.684, 1.301, 15.096], [2.348, 9.812, 15.235], [2.484, 1.517, 17.757], [1.744, 5.837, 17.9], [5.517, 3.844, 14.824], [7.144, 9.13, 18.208], [5.999, 7.274, 16.374], [0.129, 0.531, 16.452], [6.213, 7.588, 12.153]]}, "structure_after_r2SCAN": {"cell_angstrom": [10.5, 10.5, 29.0], "elements": "Si Si O O Si O O Si O Si Si Si O O O O Si Si O O O O Si O O O O O Si O Si O O O O O Si O Si O Si O O O O O O O O O Si O Si Si Si Si O Si O O O O O Si Si O O O O O O Si O Hf O Hf O O O O O O O O O Hf O Hf Hf O O O O O O Hf Hf O Hf Hf O O O O O O Hf Hf O Hf Hf Hf O O Hf O Hf O O Hf O Hf O O Hf Hf O Hf O O O O O O Hf O O O O Hf O Hf O O O O Lu Lu Hg O O Lu Hg O Hg O O Lu O O O Hg", "tags": "011000010001101000101101010110100101011010111000000101110001111011010101222121111121211212211212111121122221112122212222222212112221112211221111111111111111111111", "positions_angstrom": [[4.136, 7.156, 6.334], [5.218, 7.191, 14.576], [5.609, 3.084, 12.97], [8.192, 3.64, 8.652], [0.783, 10.255, 5.986], [3.46, 0.611, 9.018], [5.888, 6.121, 8.552], [2.781, 6.537, 10.753], [10.328, 5.417, 7.931], [1.398, 2.364, 6.479], [1.23, 7.497, 5.905], [1.57, 7.634, 13.515], [8.858, 7.485, 14.825], [1.045, 3.868, 6.055], [2.705, 2.717, 10.22], [9.166, 0.664, 8.851], [3.33, 0.616, 7.41], [4.938, 7.411, 8.949], [2.328, 7.286, 12.132], [4.761, 0.127, 6.871], [1.248, 6.127, 14.11], [6.399, 6.095, 14.161], [5.347, 4.935, 7.53], [4.956, 8.34, 13.493], [4.253, 4.158, 8.44], [2.338, 8.29, 14.811], [7.31, 9.97, 7.087], [9.615, 7.582, 9.496], [9.177, 8.292, 13.46], [4.71, 5.647, 6.215], [8.772, 3.797, 10.14], [0.608, 2.029, 7.86], [0.932, 1.259, 5.35], [1.036, 0.684, 10.079], [3.703, 7.352, 7.893], [3.472, 5.049, 10.876], [5.804, 9.42, 7.155], [5.281, 2.929, 10.453], [2.14, 2.808, 16.074], [8.168, 1.87, 6.705], [10.457, 1.548, 9.266], [9.794, 10.191, 6.582], [8.249, 9.604, 13.178], [2.994, 0.425, 11.707], [9.202, 5.307, 10.509], [0.265, 6.257, 5.462], [1.03, 7.616, 7.534], [5.348, 8.243, 6.087], [2.071, 10.156, 7.004], [5.714, 8.797, 8.659], [7.937, 3.423, 7.079], [10.037, 2.796, 10.218], [8.584, 0.428, 7.329], [2.596, 1.086, 10.31], [3.938, 3.735, 9.987], [8.738, 6.855, 10.672], [6.418, 3.913, 6.902], [10.377, 4.962, 6.368], [2.784, 7.264, 5.477], [4.113, 7.429, 10.345], [9.079, 7.216, 12.219], [7.687, 3.468, 11.278], [6.852, 1.065, 11.838], [0.256, 6.779, 8.699], [6.358, 2.635, 11.641], [3.983, 6.128, 14.584], [2.973, 2.084, 6.781], [7.205, 7.234, 10.429], [0.846, 8.879, 5.135], [1.488, 6.467, 9.784], [8.918, 4.305, 6.124], [7.427, 0.551, 13.332], [3.016, 0.839, 23.525], [9.636, 7.837, 22.062], [5.502, 2.587, 21.762], [7.926, 6.105, 19.52], [5.5, 6.086, 21.769], [9.391, 9.503, 18.04], [6.875, 4.193, 19.398], [9.377, 4.47, 19.85], [6.834, 7.883, 19.732], [1.647, 0.87, 19.666], [0.25, 9.585, 21.769], [8.858, 4.347, 15.892], [0.248, 6.088, 21.775], [-0.046, 4.542, 18.008], [0.288, 8.636, 13.366], [1.723, 2.588, 23.154], [5.539, 0.781, 18.342], [8.264, 4.336, 23.53], [8.225, 2.592, 21.566], [1.402, 9.478, 17.879], [9.386, 0.826, 19.852], [2.978, 2.594, 21.57], [6.827, 0.844, 19.876], [9.635, 4.337, 22.059], [2.868, 2.522, 19.397], [9.666, 2.674, 18.044], [0.139, 7.924, 18.394], [8.099, 2.499, 19.418], [5.5, 9.586, 21.766], [4.157, 9.677, 17.97], [9.206, 6.254, 17.86], [2.976, 9.585, 21.573], [3.014, 4.336, 23.528], [8.222, 6.086, 21.573], [1.722, 6.086, 23.158], [2.758, 9.612, 19.442], [7.162, 1.926, 17.629], [7.99, 9.594, 19.489], [1.722, 9.585, 23.157], [0.201, 0.69, 18.079], [8.264, 0.839, 23.52], [8.263, 7.837, 23.532], [6.971, 9.585, 23.154], [1.577, 7.818, 19.796], [9.639, 0.837, 22.053], [5.823, 4.336, 23.58], [2.973, 6.086, 21.572], [6.973, 2.588, 23.15], [3.013, 7.836, 23.527], [4.388, 0.837, 22.055], [5.825, 0.839, 23.58], [0.573, 4.335, 23.586], [2.725, 6.076, 19.439], [6.971, 6.085, 23.157], [3.924, 6.024, 17.752], [5.342, 4.44, 18.061], [0.576, 0.838, 23.58], [0.573, 7.839, 23.589], [5.823, 7.837, 23.582], [6.552, 6.213, 17.994], [4.512, 2.572, 18.123], [4.149, 0.812, 19.933], [4.385, 4.336, 22.054], [8.225, 9.583, 21.572], [4.064, 4.432, 19.891], [4.112, 7.765, 19.804], [0.251, 2.589, 21.766], [4.386, 7.835, 22.056], [6.199, 4.304, 16.277], [5.426, 7.996, 18.146], [9.358, 7.781, 19.961], [1.601, 4.24, 19.189], [6.084, 0.33, 14.245], [3.439, 3.804, 15.866], [2.466, 5.824, 15.987], [7.553, 6.151, 16.024], [4.472, 0.384, 13.025], [8.32, 1.695, 13.987], [1.027, 4.041, 16.249], [8.581, 2.162, 15.964], [10.008, 5.108, 14.364], [2.069, 1.852, 14.784], [1.987, 10.315, 14.993], [2.01, 2.02, 17.502], [1.262, 6.316, 17.736], [5.127, 4.253, 14.498], [6.667, 9.602, 17.916], [5.656, 7.668, 16.064], [-0.248, 0.919, 16.206], [6.19, 8.004, 11.96]]}, "run_times": ["melt and quench of 2 cells with the learned potential PET-MAD, 64 runs (162 atoms): 2,402 to 5,779 s each on 4 vCPUs (AMD EPYC, Intel Xeon).", "r²SCAN relaxation, 122 runs (162 atoms): 155 to 1,559 s each on 16 vCPUs (AMD EPYC, Intel Xeon).", "HSE06 single point, 3 runs (162 atoms): 502 to 911 s each on 16 vCPUs (AMD EPYC, Intel Xeon)."]}